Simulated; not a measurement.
{"formula": "Y3CoIn", "space_group": "P-1", "property": "magnetic ground state among collinear orders", "method": {"name": "r²SCAN", "program": "dft", "known_error": "On metals of V to Ni other than oxides and halides in our tests, it told rightly whether a magnet has a net moment or is an antiferromagnet in 82 of 96, made strong magnets' net moments 14% too large on average, and gave moments to 13 of 22 that have no magnetic order. Its competing phases and elements may have used any of our builds. Put on one zero, their energies agreed within 0.13 meV per atom in nine of ten, but about one magnetic run in fifty ended in another state."}, "notes": ["The moments are spins alone, and a site's is that within a sphere whose radius is about 0.4 of its atom's shortest bond.", "A label such as Y3 counts that element's sites, in the structure's order.", "r²SCAN puts the magnetic metals Cr, Fe and Co too low in energy beside many of their compounds, so one that has been made can seem unstable, most of all where that element is among its competing phases.", "Plain r²SCAN's moments in the antiferromagnetic metals that we tested were about right where the measured ones are large, but 1 to 2 μB too high where those are about 2 μB or less. Plain r²SCAN also gives moments, small or large, to many metals that have no magnetic order."], "caution": "Some of these results are doubtful; see the notes after them.", "values": {"magnetic_order": "antiferromagnetic", "kind_of_order_is_decided_in_this_method": true, "net_moment_μB_per_formula_unit": 0.0, "site_moments_μB": {"Y3": [0.1, -0.1], "Co": [1.3, -1.3]}, "list_of_orders": [{"order": "spins opposed in none of the Co–Co pairs at 2.27 Å, none at 4.16 Å, all at 4.65 Å and none at 7.89 Å", "energy_meV_per_magnetic_atom": -25}, {"order": "spins opposed in none of the Co–Co pairs at 2.27 Å, none at 4.16 Å, all at 4.65 Å and all at 7.89 Å", "energy_meV_per_magnetic_atom": -14.8}, {"order": "the ground state's order (spins opposed in none of the Co–Co pairs at 2.27 Å, all at 4.16 Å, all at 4.65 Å and all at 7.89 Å)", "energy_meV_per_magnetic_atom": -13.1}, {"order": "spins opposed in none of the Co–Co pairs at 2.27 Å, all at 4.16 Å, all at 4.65 Å and none at 7.89 Å", "energy_meV_per_magnetic_atom": -5.0}, {"order": "parallel spins on Co", "energy_meV_per_magnetic_atom": 0}, {"order": "spins opposed in all of the Co–Co pairs at 2.27 Å, all at 4.16 Å, all at 4.65 Å and none at 7.89 Å (0.8 μB on Co)", "energy_meV_per_magnetic_atom": 78}]}, "structure": {"cell": {"a": 5.467, "b": 6.409, "c": 8.585, "alpha": 71.66, "beta": 78.92, "gamma": 66.35}, "sites": [["Y", "2i", 0.0232, 0.1709, 0.118], ["Y", "2i", 0.3643, 0.4785, 0.2197], ["Y", "2i", 0.3684, 0.17, 0.6773], ["Co", "2i", 0.4509, 0.8543, 0.9793], ["In", "2i", 0.1115, 0.7412, 0.5276]], "relaxed_in": "r²SCAN", "starting_structure": "a calculated one from the Alexandria database"}, "ground_state": {"method": "r²SCAN", "program": "dft", "energy_above_hull_meV_per_atom": 99}, "notes_on_the_results": {"notes": ["By their coarse meshes of k-points, the list's energies can be several meV off.", "Spins are parallel out to 2.28 Å, and opposed in all of the Co–Co pairs at 4.26 Å and in all at 4.50 Å. The spins form alternating (1 −1 1) layers, 2.9 Å apart.", "This is the lowest state found from 17 collinear starts. The list's distances and energies, per Co, are from rougher runs with fewer k-points, on the structure relaxed from parallel spins. With the two compared states relaxed and with the full k-points, this state lies 32 meV per Co below the state whose large Co spins are parallel. The order that is lowest in the list ends 0.6 meV per Co above this one. The list leaves out further states, from +3.6 up.", "This order ends lower than in the list, after a relaxation that strains the crystal by up to 1.0% and shifts atoms by up to 0.08 Å."]}}